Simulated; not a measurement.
{"formula": "DyCuS2", "space_group": "Pnma", "property": "band gap", "method": {"name": "HSE06, without phonons or spin–orbit coupling", "program": "our DFT code", "known_error": "In our tests on 80 compounds of Cu or Ag, HSE06 missed the measured gap by 0.35 eV on average, and was usually too narrow."}, "notes": ["HSE06's band edges were sought on its k-mesh, at points where the ground state's bands lie at or near their edges, and where its own levels pointed to a narrower gap. So a place that symmetry doesn't fix is usually taken from those bands, and is only rough.", "Real 4f levels can lie within the gap, and absorb light below it.", "Coordinates of k are in the reciprocal axes of the conventional cell.", "The remaining notes are on the crystal's structure and ground state.", "Dy is calculated as trivalent, with its 4f electrons held in the core, so their moment and levels are left out. Its PAW file is pslibrary's, regenerated with an added f projector that was set by agreement with VASP."], "values": {"band_gap_eV": 2.59, "gap_type": "indirect", "valence_top_at": "Γ", "conduction_bottom_at": "near k = (0, 0, 0.3)", "least_direct_gap_eV": 2.67, "least_direct_gap_at": "Γ"}, "structure": {"cell": {"a": 13.418, "b": 3.94, "c": 6.237}, "sites": [["Dy", "4c", 0.1341, 0.25, 0.0013], ["Cu", "4c", 0.4567, 0.25, 0.1241], ["S", "4c", 0.2973, 0.25, 0.2564], ["S", "4c", 0.4608, 0.25, 0.7466]], "relaxed_in": "r²SCAN", "starting_structure": "a calculated one from the Materials Project"}, "ground_state": {"method": "r²SCAN", "program": "our DFT code", "energy_above_hull_meV_per_atom": 0, "band_gap_eV": 1.85, "magnetic_order_without_4f_moments": "none"}, "notes_on_the_results": {"notes": ["The remaining notes are on the crystal's structure and ground state.", "The crystal's relaxation began in space group P2_12_12_1 with 16 atoms in the primitive cell, and ended within 0.03 Å of the higher symmetry of space group Pnma."]}, "run_times": {"this_property": ["Our DFT code, HSE06 single point with band energies (16 atoms, 30 k-points, bands at 6 k-points): 3.4 min on 16 vCPUs (AMD EPYC)."]}}